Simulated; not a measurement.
{"formula": "MnV5Cl12", "space_group": "C2/m", "property": "effective masses", "method": {"name": "r²SCAN+U+rVV10 without spin–orbit coupling or phonons, as the bare bands' conductivity masses, averaged over each edge's carriers at 300 K", "program": "The DFT code and BoltzTraP2 26.3.1"}, "notes": ["The layers lie in the ab plane.", "A carrier's mass is the harmonic mean over directions.", "The distance to the next band is the least at one k-point, among the states within 0.1 eV of the edge.", "The masses are averaged over magnetic domains.", "The moments are held in their order, which a real crystal may have lost at 300 K. Another order, even of nearly the same energy, can halve or double a heavy mass.", "Values are capped at 50 mₑ. A heavier mass is only rough, and the interpolation's noise can make it far too light.", "The calculated cell is nearly 6 copies of a smaller one. That folds the bands, so the next band can be the same one, brought from another wavevector.", "These masses can depend strongly on the U, and with the same U two codes differed by a quarter in one of our tests. Real carriers in such a crystal may hop as small polarons, which are left out.", "The remaining notes are on the crystal's structure and ground state.", "A non-collinear magnetic order, of which none was calculated, may be lower.", "In our tests on five chlorides and bromides, the gap in r²SCAN with a U was up to 1.5 eV too narrow.", "r²SCAN+U+rVV10 can choose the wrong magnetic order, or give one to a crystal that really has none."], "caution": "Some of these results are doubtful; see the notes after them.", "values": {"electron_mass_mₑ": 5.3, "electron_masses_by_direction_mₑ": {"along a": 2.7, "along b": 5.3, "normal to the ab plane": "over 50"}, "electron_mass_within_layers_mₑ": 3.6, "electron_density_of_states_mass_mₑ": 8.4, "effective_density_of_conduction_states_at_300_K_per_cm3": 6.2e+20, "distance_to_the_next_conduction_band_of_its_spin_eV": 0.0, "hole_mass_mₑ": 5.1, "hole_masses_by_direction_mₑ": {"along a": 3.3, "along b": 3.8, "normal to the ab plane": "over 50"}, "hole_mass_within_layers_mₑ": 3.5, "hole_density_of_states_mass_mₑ": 4.3, "effective_density_of_valence_states_at_300_K_per_cm3": 2.2e+20, "distance_to_the_next_valence_band_of_its_spin_eV": 0.03}, "structure": {"cell": {"a": 6.271, "b": 10.757, "c": 11.814, "beta": 100.37}, "sites": [["Mn", "2a", 0, 0, 0], ["V", "2d", 0, 0.5, 0.5], ["V", "4g", 0, 0.3337, 0], ["V", "4h", 0, 0.1666, 0.5], ["Cl", "4i", 0.1278, 0, 0.381], ["Cl", "4i", 0.2959, 0, 0.8794], ["Cl", "8j", 0.1279, 0.3333, 0.3812], ["Cl", "8j", 0.2111, 0.1693, 0.1201]], "relaxed_in": "r²SCAN+U+rVV10 (U = 1.7 eV on Mn and 1 eV on V)", "starting_structure": "a calculated one from the Alexandria database"}, "ground_state": {"method": "r²SCAN+U+rVV10", "program": "dft", "energy_above_hull_meV_per_atom": 1, "magnetic_order": "antiferromagnetic"}, "notes_on_the_results": {"notes": ["Electrons: 2.74 mₑ along a, 5.29 along b and 63 normal to the ab plane, with a harmonic mean of 5.26. Within the layers the mass runs from 2.74 mₑ along a to 5.29 along b, with a harmonic mean of 3.61. Their density-of-states mass, with all bands and valleys, is 8.44 mₑ. At the edge's own wavevector, the next band of its spin lies 0.14 eV higher. Among the states within 0.1 eV of the edge, that vertical distance falls to zero.", "Holes: 3.30 mₑ along a, 3.78 along b and 51 normal to the ab plane, with a harmonic mean of 5.11. Within the layers the mass runs from 3.30 mₑ along a to 3.78 along b, with a harmonic mean of 3.52. Their density-of-states mass, with all bands and valleys, is 4.27 mₑ. At the edge's own wavevector, the next band of its spin lies 0.17 eV lower. Among the states within 0.1 eV of the edge, that vertical distance falls to about 0.03 eV.", "The remaining notes are on the crystal's structure and ground state.", "In its magnetic order, a distortion strains the crystal by up to 0.9% and shifts atoms by up to 0.02 Å, which is averaged out in the structure that is given."], "on_the_method": {"known_error": "We have no test on magnets or on bands as narrow as its electrons' and holes', whose masses depend strongly on the functional and the U, and whose real carriers often hop as small polarons."}}, "run_times": {"this_property": ["r²SCAN+U+rVV10 single point with band energies, 10 runs (36 atoms, 54 k-points, spin-polarised): from 36 s (bands at 1 k-point) to 4.5 min (bands at 160 k-points) on 16 vCPUs (Intel Xeon), summing to 32 min.", "BoltzTraP2, band interpolation and Boltzmann transport (36 atoms, 58 bands, 561 irreducible k-points): 11 s on 4 vCPUs (AMD EPYC).", "Together these used 8.5 vCPU-hours."]}}